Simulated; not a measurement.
{"material": "amorphous Ni₅₀Al₂₉B₁₂Si₉", "family": "amorphous metals", "design": {"base": "Ni", "second": "B", "second_percent": 12, "third": "Al", "third_percent": 29, "fourth": "Si", "fourth_percent": 9}, "nominal_atomic_percent": {"Al": 29.0, "B": 12.0, "Ni": 50.0, "Si": 9.0}, "method": "One cell of this glass, which learned potentials quenched from the melt and DFT then relaxed. One cell's values scatter about the glass's. So fast a quench leaves more disorder than a real glass has, and the composition may really crystallise or unmix. VASP then calculated the cells in r²SCAN at one k-point, without spin. A cell counts as relaxed if no force is over 0.15 eV/Å. For the moduli, our DFT code relaxed the atoms of this cell further, to a tolerance of 0.01 eV/Å, in r²SCAN at one k-point, at VASP's volume and with spin treated as in VASP. No atom moved by more than 0.06 Å. Our DFT code then relaxed the atoms again under each of six strains, at ±1%. A cell gives no moduli if an atom then moves by over 0.15 Å. One k-point is coarse for a metal, so a finer mesh could move the moduli either way. The moduli are Voigt's averages, an upper bound. Neighbours are counted within the mean of their solid-angle shells (but within 0.4 Å of the sum of their covalent radii for a pair of B or P with B, Si, P or Ge), and their means are over the atoms. The mean bond length averages each kind of bond's median. The formation energy is from the elements' crystals and molecules, whose runs had their own cutoff and k-meshes, with no correction.", "check_against_measurements": {"summary": "Against measurements on amorphous metals, this method's mean error, and its root-mean-square error in a change, were: density 3% high and 9% (31 cases); Young's modulus 9% low and 17% (58 cases, and 2 with no value). Over amorphous materials of all sorts, they were 1% high and 2% for 50 bond lengths, and 1% high and 13% for 53 coordination numbers. No formation energy or thermal conductivity was compared. Magnetisations were compared almost only for alloys rich in Fe, Co and Ni. The spins start parallel, so a dilute alloy can keep a moment here and really be no ferromagnet, as Co₄₅Y₅₅ did, with 0.12 T. Moduli for which DFT relaxed the atoms under strain, as here, weren't compared with measurements. In those that were, a learned potential proposed how the atoms shift, which relaxes them less fully, and so gives stiffer values. So this record's method is probably further below measured moduli, on average, than that comparison shows.", "properties": {"density": {"bar": "missed, with an error in a change of 9%, against a bar of 5.5% and 80% for predicting no change", "least_change_taken_as_resolved": "10%"}, "Young's modulus": {"bar": "unchecked", "least_change_taken_as_resolved": "22%"}}}, "atoms_in_the_cell": {"Al": 28, "B": 12, "Ni": 49, "Si": 9}, "density_g_per_cm3": 6.048, "youngs_modulus_gpa": 141.228, "mean_coordination": 11.633, "mean_bond_length_angstrom": 2.497, "formation_energy_ev_per_atom": -0.369, "bulk_modulus_gpa": 171.789, "shear_modulus_gpa": 51.808, "failures": [], "structure_from_the_learned_potential": {"cubic_cell_side_angstrom": 10.336, "positions_angstrom": {"Al": [[8.421, 3.242, 3.157], [4.285, 8.845, 0.583], [8.768, 1.759, 8.968], [6.388, 8.736, 6.725], [9.907, 9.156, 0.283], [3.589, 7.951, 8.289], [4.115, 3.036, 6.978], [6.17, 4.627, 3.061], [4.267, 6.108, 2.037], [9.817, 5.499, 0.716], [9.909, 5.63, 3.916], [7.759, 2.533, 5.971], [6.066, 1.691, 3.624], [9.311, 0.792, 4.642], [3.319, 5.604, 6.646], [8.312, 7.599, 2.469], [6.375, 7.747, 9.366], [4.389, 2.713, 1.012], [1.954, 5.224, 9.09], [3.353, 3.525, 3.769], [1.019, 7.865, 8.178], [9.304, 4.401, 7.088], [1.054, 10.019, 6.366], [2.219, 6.882, 3.651], [10.298, 8.42, 4.474], [2.086, 6.969, 0.726], [1.722, 9.389, 2.025], [3.489, 0.824, 2.947]], "B": [[7.491, 5.94, 0.857], [1.029, 3.453, 3.565], [3.336, 10.295, 8.755], [7.0, 0.435, 5.625], [0.764, 1.864, 8.686], [4.547, 0.856, 7.221], [7.791, 4.326, 1.217], [5.629, 1.515, 5.844], [1.119, 5.75, 7.057], [1.869, 0.682, 9.348], [6.082, 5.345, 8.992], [1.043, 3.735, 0.624]], "Ni": [[9.988, 6.076, 8.624], [9.884, 3.292, 4.939], [2.293, 2.76, 9.664], [5.412, 0.447, 1.706], [9.677, 9.747, 2.623], [4.182, 5.595, 4.295], [4.437, 1.746, 9.058], [4.324, 6.499, 9.994], [10.17, 1.928, 6.955], [7.53, 9.466, 1.011], [8.564, 10.293, 6.763], [7.796, 9.75, 8.962], [7.68, 6.336, 7.42], [6.295, 7.03, 3.883], [2.404, 1.36, 7.494], [0.261, 7.348, 2.188], [5.269, 6.478, 7.687], [10.332, 1.896, 2.793], [5.472, 3.466, 5.093], [1.994, 9.086, 9.905], [1.595, 4.9, 5.034], [7.741, 9.189, 4.592], [0.06, 10.206, 8.52], [3.576, 9.622, 6.731], [3.006, 4.651, 0.705], [4.405, 7.626, 5.615], [6.485, 4.127, 7.32], [2.094, 2.665, 1.934], [7.82, 4.808, 4.957], [8.486, 7.342, 10.234], [1.29, 4.991, 2.338], [9.297, 3.116, 0.86], [4.189, 8.328, 3.0], [1.66, 3.774, 7.275], [6.558, 1.401, 7.745], [1.376, 0.419, 4.047], [9.975, 6.727, 6.234], [1.911, 7.614, 5.995], [5.836, 4.756, 0.638], [0.478, 1.215, 0.394], [4.293, 4.325, 8.884], [5.244, 9.789, 8.642], [6.171, 7.297, 1.38], [7.964, 4.721, 9.458], [0.029, 3.634, 9.165], [6.838, 2.55, 1.424], [5.287, 9.964, 4.697], [3.115, 0.651, 0.59], [3.616, 1.379, 5.264]], "Si": [[8.638, 1.039, 1.459], [2.949, 9.236, 4.638], [5.901, 5.732, 5.731], [6.273, 3.142, 9.368], [6.312, 9.113, 2.856], [1.567, 2.369, 5.448], [6.419, 0.791, 10.104], [8.916, 8.14, 7.967], [8.053, 7.099, 5.267]]}}, "structure_relaxed_by_dft": {"cubic_cell_side_angstrom": 10.329, "positions_angstrom": {"Al": [[8.403, 3.173, 3.15], [4.316, 8.88, 0.501], [8.717, 1.862, 8.899], [6.366, 8.694, 6.686], [9.954, 9.007, 0.246], [3.644, 7.944, 8.277], [4.121, 3.074, 7.003], [6.187, 4.645, 3.098], [4.298, 6.172, 2.079], [9.818, 5.474, 0.763], [9.894, 5.589, 3.918], [7.79, 2.497, 5.996], [6.102, 1.667, 3.632], [9.277, 0.758, 4.6], [3.256, 5.648, 6.623], [8.293, 7.567, 2.472], [6.354, 7.758, 9.287], [4.407, 2.699, 1.019], [2.002, 5.27, 9.129], [3.367, 3.513, 3.688], [1.038, 7.905, 8.161], [9.333, 4.426, 7.087], [0.986, 10.038, 6.34], [2.231, 6.936, 3.653], [10.248, 8.386, 4.465], [2.121, 7.049, 0.764], [1.69, 9.429, 2.034], [3.509, 0.837, 2.963]], "B": [[7.535, 5.881, 0.915], [0.945, 3.43, 3.457], [3.362, 10.303, 8.729], [7.021, 0.428, 5.577], [0.74, 1.882, 8.723], [4.526, 0.855, 7.198], [7.81, 4.278, 1.275], [5.636, 1.461, 5.842], [1.097, 5.811, 7.136], [1.893, 0.732, 9.344], [6.081, 5.329, 9.027], [1.086, 3.817, 0.621]], "Ni": [[9.991, 6.125, 8.685], [9.904, 3.254, 4.895], [2.274, 2.785, 9.657], [5.403, 0.431, 1.723], [9.656, 9.693, 2.589], [4.124, 5.555, 4.321], [4.397, 1.731, 9.064], [4.327, 6.494, 10.003], [10.202, 1.979, 6.964], [7.51, 9.401, 0.97], [8.598, 10.291, 6.731], [7.781, 9.824, 8.918], [7.675, 6.364, 7.46], [6.213, 7.046, 3.874], [2.39, 1.375, 7.488], [0.246, 7.323, 2.229], [5.242, 6.373, 7.666], [10.291, 1.813, 2.745], [5.463, 3.418, 5.088], [2.018, 9.141, 9.863], [1.627, 4.829, 4.991], [7.725, 9.149, 4.571], [0.042, 10.238, 8.521], [3.527, 9.609, 6.728], [3.079, 4.654, 0.766], [4.385, 7.611, 5.595], [6.515, 4.105, 7.329], [2.045, 2.647, 1.903], [7.841, 4.757, 4.991], [8.426, 7.295, 10.24], [1.365, 5.035, 2.372], [9.313, 3.048, 0.83], [4.098, 8.459, 2.882], [1.678, 3.832, 7.297], [6.5, 1.463, 7.735], [1.406, 0.526, 4.093], [9.925, 6.745, 6.262], [1.851, 7.622, 5.966], [5.853, 4.748, 0.69], [0.508, 1.034, 0.446], [4.301, 4.292, 8.943], [5.276, 9.812, 8.589], [6.202, 7.255, 1.331], [7.951, 4.695, 9.494], [0.044, 3.688, 9.179], [6.859, 2.495, 1.405], [5.274, 9.933, 4.667], [3.089, 0.69, 0.629], [3.655, 1.41, 5.275]], "Si": [[8.632, 0.962, 1.358], [2.926, 9.249, 4.631], [5.873, 5.66, 5.702], [6.255, 3.125, 9.386], [6.298, 9.076, 2.825], [1.63, 2.446, 5.477], [6.385, 0.783, 10.105], [8.904, 8.164, 8.013], [7.993, 7.038, 5.264]]}}, "run_times": ["tight r²SCAN relaxation in our DFT code, 6 runs (98 to 102 atoms): 26 to 67 s each on 16 vCPUs (AMD EPYC, Intel Xeon).", "r²SCAN relaxations in our DFT code at a strain of each sign, 21 runs (98 to 102 atoms): 33 to 87 s each on 16 vCPUs (AMD EPYC, Intel Xeon)."]}